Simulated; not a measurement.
{"series": "Thermal ALD from Co(acac)3 and Al(CH3)3", "what_changes": "the film or its face", "about": "These values are gathered from the members' own records, and the series may have further members that aren't given here. A pair of members is compared in the methods that have both. The methods disagree on it if two put it in opposite orders, each by more than any stated margin, and it's otherwise too close to tell if one is within that margin. Signs are counted likewise. A percentage is null where the mean size is within the margin. Agreement between methods doesn't show that they're right.", "quantities": [{"quantity": "the lowest temperature at which one dose of the precursor by itself leaves a C atom a nm² in broken ligands, in K", "methods_and_checks": ["Our own mean-field simulations of thermal ALD on one face of the film, every 25 °C from 50 to 650 °C, with rate constants from plane-wave DFT: rev-vdW-DF2's structures and vibrations, and each functional's single points. Doses are 10 Pa of the precursor for 2 s and 100 Pa of each co-reactant for 10 s. optB88-vdW is close kin to rev-vdW-DF2, and RPBE has no dispersion, which can give a molecule a false barrier to landing. The model has only the film's own surface and buries free carbon only where a quantity says so, so it can miss the decomposition that ends a real window. It assumes that by-products never return, so that an uphill cycle can run, that a dose of Si or B limits itself, and that just one layer of a compound film can react in a cycle, and mixes freely. It also assumes that H and a co-reactant's own species don't crowd the precursor's, though in DFT's layers they do. Many windows rest on that, so a note gives rev-vdW-DF2's value with shared crowding where it differs. Each cycle has its own list of steps, whose choice can change a carbon-bearing precursor's growth hundreds of times, and decide whether there is any. A full layer can jam, since a step's products need their whole size in it, which can give a false lack of growth. Growth can be very sensitive to those sizes: making one residue 7% smaller cut one cycle's a hundredfold, and giving fragments that differ only in H their own sizes, in place of one, moved some onsets by over 200 K, in several functionals alike. Growth counts as the film's where it's near its composition, the precursor doesn't go on depositing with its residues, and no one foreign solid stays favoured, with over one atom a nm² of its foreign elements on the face, through all the doses (in unlimited growth, the precursor's) of the last cycle, or of most of the last ones where they swing. One usually is after some dose, so a real film may be impure. Growth doesn't count as self-limited where a longer dose of the precursor, or of a co-reactant with Al or Zn, was found to raise the deposit steeply, to several layers. All four functionals put every checked deposition from a halide, a carbonyl or RuO4 too far uphill, by about half of its enthalpy's mean size, so a lack of growth, or etching, may be false even where they agree. This model missed our pass mark against published processes (70% of each outcome right, and temperatures within 50 K, better than guessing their median and 75% in order). So did an earlier version, whose cases guided its changes. It ran at its own doses, on flat faces, and is fitted to no case, but wasn't built blind to any. Growth counted, self-limited or not, at any temperature that the paper tried, unless one foreign solid stayed favoured. The figures are rev-vdW-DF2's. Its new cases are too few for a pass. Of 6 processes that grew the metal, it grew it in 3, but all of those are just old cases with one more dose. In 6 that grew an oxide or a nitride, it grew no metal, but nothing else either. For 7 precursors, its temperatures of decomposition were a mean 219 K from the published ones (42% of the absolute temperature; +162 K with its sign), or 120 K (23%; +40 K) if their carbon can become graphite, against 85 K for guessing their median. Many of the published ones are only upper bounds, and one is disputed. On the old cases, which are no test of the changes, it grew the metal in 19 of the 24 that did (RPBE in 4, and rev-vdW-DF2 in 2 if every adsorbate crowds every other), and wrongly in 3 of the 11 that didn't. It was off by 78 K (16%; +58 K) in 18 lowest reported temperatures of growth, against 47 K for guessing, and by 267 K (50%; +255 K) in 8 of decomposition, or 126 K (24%; +37 K) with graphite, against 86 K. Temperatures outside 50 to 650 °C count as those ends, and without graphite 9 of the 15 precursors didn't decompose below 650 °C. Most of the processes that grew the metal burn the ligands of Ru, Rh or Ir, and none confirms the model's growth from a chloride, or of a silicide or an aluminide. The model also missed our pass mark on published processes for Co, Cu, Ni, Pt, W and four nitrides, with no silicide or aluminide among them. They were listed beforehand, but the model was then changed after runs on closely related cycles, and a few weren't calculated. In rev-vdW-DF2 it grew the metal in 13 of 15 that did (7 if every adsorbate crowds every other, and 4 in RPBE), though two of those were only a Cu precursor's own decomposition. The count stayed at 13 until more of nitrogen's steps were added, which made it 14, but that came after these results had been seen, so the gain is no test. It grew the metal in just 2 of 12 more that had been set aside as poorer tests. It grew a conducting nitride in 2 of 10 that did, and only from 450 °C. Of 28 that gave an oxide, another nitride or nothing, it wrongly grew the conductor in 11 (4 with that crowding), and nothing in 14. With O₂ or O₃ as the only co-reactant, all 12 processes of Co, Cu, Ni and W really gave oxides, but it gave the metal in 7. It was off by a mean 122 K (23% of the absolute temperature; +89 K with its sign) in 11 lowest reported temperatures of growth, most of all on the nitrides, against 79 K for guessing their median. In 11 temperatures of decomposition, many only bounds and none on Cu or Ni, it was off by 264 K (51%; +264 K), or 135 K (26%; +84 K) with graphite, against 66 K. Those figures count as 650 °C the 2 that didn't grow below that, and the 7 that didn't decompose (1 with graphite)."], "members": [{"member": "Co(0001)", "note": "None up to 923 K in RPBE. Perhaps lower in rev-vdW-DF2, r²SCAN+rVV10 and optB88-vdW. With no Hubbard U, rev-vdW-DF2 forms CoO from its elements with a static energy of -1.58 eV, 32% less in size than r²SCAN+rVV10's -2.33, so it may miss an oxide. As the precursor lands, a ligand already lets go of much of its hold on the metal, so its binding includes that, and its first barriers aren't those of the whole molecule. Whether a search finds such a form is partly chance, and can make similar precursors' binding differ by over 2 eV. The precursor's carbon has no sink in the model's main runs, so any that stays shuts the face, and limits the growth by assumption. A lack of deposition by the precursor alone, or a window's upper end, is therefore no sign that it's stable. In the other limit, if its carbon can also become graphite with no barrier, which may be too easy, the precursor alone first goes on depositing at 175 °C in rev-vdW-DF2. Only bare C atoms and chains become graphite, so any other fragments can jam the face, and delay that by over 100 K. Near or below the simulated amounts of C*, DFT's layers rebuild the face or react, so their saturation is unsure, and a real face may go on reacting.", "rev-vdW-DF2": 323.0, "r²SCAN+rVV10": 323.0, "optB88-vdW": 323.0}, {"member": "CoAl(110)", "note": "None up to 923 K in RPBE. Perhaps lower in rev-vdW-DF2, r²SCAN+rVV10 and optB88-vdW. The precursor's carbon has no sink in the model's main runs, so any that stays shuts the face, and limits the growth by assumption. A lack of deposition by the precursor alone, or a window's upper end, is therefore no sign that it's stable. In the other limit, if its carbon can also become graphite with no barrier, which may be too easy, the precursor alone first goes on depositing at 550 °C in rev-vdW-DF2. Only bare C atoms and chains become graphite, so any other fragments can jam the face, and delay that by over 100 K.", "rev-vdW-DF2": 323.0, "r²SCAN+rVV10": 323.0, "optB88-vdW": 323.0}], "agreement": {"margin": 25.0, "all methods": {"on_each_member's_sign": {"agree": 2, "disagree": 0}, "on_each_pair's_order": {"agree": 0, "disagree": 0, "too_close_to_tell": 1}}, "r²SCAN+rVV10 against rev-vdW-DF2": {"on_each_member's_sign": {"agree": 2, "disagree": 0}, "on_each_pair's_order": {"agree": 0, "disagree": 0, "too_close_to_tell": 1}, "mean_difference": 0.0, "mean_absolute_difference_as_percent_of_the_mean_size": 0.0, "mean_absolute_difference_in_changes_between_members_as_percent_of_their_mean_size": null}, "optB88-vdW against rev-vdW-DF2": {"on_each_member's_sign": {"agree": 2, "disagree": 0}, "on_each_pair's_order": {"agree": 0, "disagree": 0, "too_close_to_tell": 1}, "mean_difference": 0.0, "mean_absolute_difference_as_percent_of_the_mean_size": 0.0, "mean_absolute_difference_in_changes_between_members_as_percent_of_their_mean_size": null}}}, {"quantity": "the lowest temperature at which the precursor by itself goes on depositing if its carbon can also become graphite with no barrier, in K", "methods_and_checks": ["Our own mean-field simulations of thermal ALD on one face of the film, every 25 °C from 50 to 650 °C, with rate constants from plane-wave DFT: rev-vdW-DF2's structures and vibrations, and each functional's single points. Doses are 10 Pa of the precursor for 2 s and 100 Pa of each co-reactant for 10 s. optB88-vdW is close kin to rev-vdW-DF2, and RPBE has no dispersion, which can give a molecule a false barrier to landing. The model has only the film's own surface and buries free carbon only where a quantity says so, so it can miss the decomposition that ends a real window. It assumes that by-products never return, so that an uphill cycle can run, that a dose of Si or B limits itself, and that just one layer of a compound film can react in a cycle, and mixes freely. It also assumes that H and a co-reactant's own species don't crowd the precursor's, though in DFT's layers they do. Many windows rest on that, so a note gives rev-vdW-DF2's value with shared crowding where it differs. Each cycle has its own list of steps, whose choice can change a carbon-bearing precursor's growth hundreds of times, and decide whether there is any. A full layer can jam, since a step's products need their whole size in it, which can give a false lack of growth. Growth can be very sensitive to those sizes: making one residue 7% smaller cut one cycle's a hundredfold, and giving fragments that differ only in H their own sizes, in place of one, moved some onsets by over 200 K, in several functionals alike. Growth counts as the film's where it's near its composition, the precursor doesn't go on depositing with its residues, and no one foreign solid stays favoured, with over one atom a nm² of its foreign elements on the face, through all the doses (in unlimited growth, the precursor's) of the last cycle, or of most of the last ones where they swing. One usually is after some dose, so a real film may be impure. Growth doesn't count as self-limited where a longer dose of the precursor, or of a co-reactant with Al or Zn, was found to raise the deposit steeply, to several layers. All four functionals put every checked deposition from a halide, a carbonyl or RuO4 too far uphill, by about half of its enthalpy's mean size, so a lack of growth, or etching, may be false even where they agree. This model missed our pass mark against published processes (70% of each outcome right, and temperatures within 50 K, better than guessing their median and 75% in order). So did an earlier version, whose cases guided its changes. It ran at its own doses, on flat faces, and is fitted to no case, but wasn't built blind to any. Growth counted, self-limited or not, at any temperature that the paper tried, unless one foreign solid stayed favoured. The figures are rev-vdW-DF2's. Its new cases are too few for a pass. Of 6 processes that grew the metal, it grew it in 3, but all of those are just old cases with one more dose. In 6 that grew an oxide or a nitride, it grew no metal, but nothing else either. For 7 precursors, its temperatures of decomposition were a mean 219 K from the published ones (42% of the absolute temperature; +162 K with its sign), or 120 K (23%; +40 K) if their carbon can become graphite, against 85 K for guessing their median. Many of the published ones are only upper bounds, and one is disputed. On the old cases, which are no test of the changes, it grew the metal in 19 of the 24 that did (RPBE in 4, and rev-vdW-DF2 in 2 if every adsorbate crowds every other), and wrongly in 3 of the 11 that didn't. It was off by 78 K (16%; +58 K) in 18 lowest reported temperatures of growth, against 47 K for guessing, and by 267 K (50%; +255 K) in 8 of decomposition, or 126 K (24%; +37 K) with graphite, against 86 K. Temperatures outside 50 to 650 °C count as those ends, and without graphite 9 of the 15 precursors didn't decompose below 650 °C. Most of the processes that grew the metal burn the ligands of Ru, Rh or Ir, and none confirms the model's growth from a chloride, or of a silicide or an aluminide. The model also missed our pass mark on published processes for Co, Cu, Ni, Pt, W and four nitrides, with no silicide or aluminide among them. They were listed beforehand, but the model was then changed after runs on closely related cycles, and a few weren't calculated. In rev-vdW-DF2 it grew the metal in 13 of 15 that did (7 if every adsorbate crowds every other, and 4 in RPBE), though two of those were only a Cu precursor's own decomposition. The count stayed at 13 until more of nitrogen's steps were added, which made it 14, but that came after these results had been seen, so the gain is no test. It grew the metal in just 2 of 12 more that had been set aside as poorer tests. It grew a conducting nitride in 2 of 10 that did, and only from 450 °C. Of 28 that gave an oxide, another nitride or nothing, it wrongly grew the conductor in 11 (4 with that crowding), and nothing in 14. With O₂ or O₃ as the only co-reactant, all 12 processes of Co, Cu, Ni and W really gave oxides, but it gave the metal in 7. It was off by a mean 122 K (23% of the absolute temperature; +89 K with its sign) in 11 lowest reported temperatures of growth, most of all on the nitrides, against 79 K for guessing their median. In 11 temperatures of decomposition, many only bounds and none on Cu or Ni, it was off by 264 K (51%; +264 K), or 135 K (26%; +84 K) with graphite, against 66 K. Those figures count as 650 °C the 2 that didn't grow below that, and the 7 that didn't decompose (1 with graphite)."], "members": [{"member": "Co(0001)", "note": "No temperature can be given in RPBE. With no Hubbard U, rev-vdW-DF2 forms CoO from its elements with a static energy of -1.58 eV, 32% less in size than r²SCAN+rVV10's -2.33, so it may miss an oxide. As the precursor lands, a ligand already lets go of much of its hold on the metal, so its binding includes that, and its first barriers aren't those of the whole molecule. Whether a search finds such a form is partly chance, and can make similar precursors' binding differ by over 2 eV. The precursor's carbon has no sink in the model's main runs, so any that stays shuts the face, and limits the growth by assumption. A lack of deposition by the precursor alone, or a window's upper end, is therefore no sign that it's stable. In the other limit, if its carbon can also become graphite with no barrier, which may be too easy, the precursor alone first goes on depositing at 175 °C in rev-vdW-DF2. Only bare C atoms and chains become graphite, so any other fragments can jam the face, and delay that by over 100 K. Near or below the simulated amounts of C*, DFT's layers rebuild the face or react, so their saturation is unsure, and a real face may go on reacting.", "rev-vdW-DF2": 448.0, "r²SCAN+rVV10": 473.0, "optB88-vdW": 423.0}, {"member": "CoAl(110)", "note": "No temperature can be given in RPBE. With shared crowding, 848 K. The precursor's carbon has no sink in the model's main runs, so any that stays shuts the face, and limits the growth by assumption. A lack of deposition by the precursor alone, or a window's upper end, is therefore no sign that it's stable. In the other limit, if its carbon can also become graphite with no barrier, which may be too easy, the precursor alone first goes on depositing at 550 °C in rev-vdW-DF2. Only bare C atoms and chains become graphite, so any other fragments can jam the face, and delay that by over 100 K.", "rev-vdW-DF2": 823.0, "r²SCAN+rVV10": 898.0, "optB88-vdW": 873.0}], "agreement": {"margin": 25.0, "all methods": {"on_each_member's_sign": {"agree": 2, "disagree": 0}, "on_each_pair's_order": {"agree": 1, "disagree": 0}}, "r²SCAN+rVV10 against rev-vdW-DF2": {"on_each_member's_sign": {"agree": 2, "disagree": 0}, "on_each_pair's_order": {"agree": 1, "disagree": 0}, "mean_difference": 50.0, "mean_absolute_difference_as_percent_of_the_mean_size": 7.9, "mean_absolute_difference_in_changes_between_members_as_percent_of_their_mean_size": 13.3}, "optB88-vdW against rev-vdW-DF2": {"on_each_member's_sign": {"agree": 2, "disagree": 0}, "on_each_pair's_order": {"agree": 1, "disagree": 0}, "mean_difference": 12.5, "mean_absolute_difference_as_percent_of_the_mean_size": 5.9, "mean_absolute_difference_in_changes_between_members_as_percent_of_their_mean_size": 20.0}}}, {"quantity": "the width of the film's window of self-limited growth up to 400 °C, in K (25 for each temperature in it)", "methods_and_checks": ["Our own mean-field simulations of thermal ALD on one face of the film, every 25 °C from 50 to 650 °C, with rate constants from plane-wave DFT: rev-vdW-DF2's structures and vibrations, and each functional's single points. Doses are 10 Pa of the precursor for 2 s and 100 Pa of each co-reactant for 10 s. optB88-vdW is close kin to rev-vdW-DF2, and RPBE has no dispersion, which can give a molecule a false barrier to landing. The model has only the film's own surface and buries free carbon only where a quantity says so, so it can miss the decomposition that ends a real window. It assumes that by-products never return, so that an uphill cycle can run, that a dose of Si or B limits itself, and that just one layer of a compound film can react in a cycle, and mixes freely. It also assumes that H and a co-reactant's own species don't crowd the precursor's, though in DFT's layers they do. Many windows rest on that, so a note gives rev-vdW-DF2's value with shared crowding where it differs. Each cycle has its own list of steps, whose choice can change a carbon-bearing precursor's growth hundreds of times, and decide whether there is any. A full layer can jam, since a step's products need their whole size in it, which can give a false lack of growth. Growth can be very sensitive to those sizes: making one residue 7% smaller cut one cycle's a hundredfold, and giving fragments that differ only in H their own sizes, in place of one, moved some onsets by over 200 K, in several functionals alike. Growth counts as the film's where it's near its composition, the precursor doesn't go on depositing with its residues, and no one foreign solid stays favoured, with over one atom a nm² of its foreign elements on the face, through all the doses (in unlimited growth, the precursor's) of the last cycle, or of most of the last ones where they swing. One usually is after some dose, so a real film may be impure. Growth doesn't count as self-limited where a longer dose of the precursor, or of a co-reactant with Al or Zn, was found to raise the deposit steeply, to several layers. All four functionals put every checked deposition from a halide, a carbonyl or RuO4 too far uphill, by about half of its enthalpy's mean size, so a lack of growth, or etching, may be false even where they agree. This model missed our pass mark against published processes (70% of each outcome right, and temperatures within 50 K, better than guessing their median and 75% in order). So did an earlier version, whose cases guided its changes. It ran at its own doses, on flat faces, and is fitted to no case, but wasn't built blind to any. Growth counted, self-limited or not, at any temperature that the paper tried, unless one foreign solid stayed favoured. The figures are rev-vdW-DF2's. Its new cases are too few for a pass. Of 6 processes that grew the metal, it grew it in 3, but all of those are just old cases with one more dose. In 6 that grew an oxide or a nitride, it grew no metal, but nothing else either. For 7 precursors, its temperatures of decomposition were a mean 219 K from the published ones (42% of the absolute temperature; +162 K with its sign), or 120 K (23%; +40 K) if their carbon can become graphite, against 85 K for guessing their median. Many of the published ones are only upper bounds, and one is disputed. On the old cases, which are no test of the changes, it grew the metal in 19 of the 24 that did (RPBE in 4, and rev-vdW-DF2 in 2 if every adsorbate crowds every other), and wrongly in 3 of the 11 that didn't. It was off by 78 K (16%; +58 K) in 18 lowest reported temperatures of growth, against 47 K for guessing, and by 267 K (50%; +255 K) in 8 of decomposition, or 126 K (24%; +37 K) with graphite, against 86 K. Temperatures outside 50 to 650 °C count as those ends, and without graphite 9 of the 15 precursors didn't decompose below 650 °C. Most of the processes that grew the metal burn the ligands of Ru, Rh or Ir, and none confirms the model's growth from a chloride, or of a silicide or an aluminide. The model also missed our pass mark on published processes for Co, Cu, Ni, Pt, W and four nitrides, with no silicide or aluminide among them. They were listed beforehand, but the model was then changed after runs on closely related cycles, and a few weren't calculated. In rev-vdW-DF2 it grew the metal in 13 of 15 that did (7 if every adsorbate crowds every other, and 4 in RPBE), though two of those were only a Cu precursor's own decomposition. The count stayed at 13 until more of nitrogen's steps were added, which made it 14, but that came after these results had been seen, so the gain is no test. It grew the metal in just 2 of 12 more that had been set aside as poorer tests. It grew a conducting nitride in 2 of 10 that did, and only from 450 °C. Of 28 that gave an oxide, another nitride or nothing, it wrongly grew the conductor in 11 (4 with that crowding), and nothing in 14. With O₂ or O₃ as the only co-reactant, all 12 processes of Co, Cu, Ni and W really gave oxides, but it gave the metal in 7. It was off by a mean 122 K (23% of the absolute temperature; +89 K with its sign) in 11 lowest reported temperatures of growth, most of all on the nitrides, against 79 K for guessing their median. In 11 temperatures of decomposition, many only bounds and none on Cu or Ni, it was off by 264 K (51%; +264 K), or 135 K (26%; +84 K) with graphite, against 66 K. Those figures count as 650 °C the 2 that didn't grow below that, and the 7 that didn't decompose (1 with graphite)."], "members": [{"member": "Co(0001)", "note": "With no Hubbard U, rev-vdW-DF2 forms CoO from its elements with a static energy of -1.58 eV, 32% less in size than r²SCAN+rVV10's -2.33, so it may miss an oxide. As the precursor lands, a ligand already lets go of much of its hold on the metal, so its binding includes that, and its first barriers aren't those of the whole molecule. Whether a search finds such a form is partly chance, and can make similar precursors' binding differ by over 2 eV. The precursor's carbon has no sink in the model's main runs, so any that stays shuts the face, and limits the growth by assumption. A lack of deposition by the precursor alone, or a window's upper end, is therefore no sign that it's stable. In the other limit, if its carbon can also become graphite with no barrier, which may be too easy, the precursor alone first goes on depositing at 175 °C in rev-vdW-DF2. Only bare C atoms and chains become graphite, so any other fragments can jam the face, and delay that by over 100 K. Near or below the simulated amounts of C*, DFT's layers rebuild the face or react, so their saturation is unsure, and a real face may go on reacting.", "rev-vdW-DF2": 0.0, "r²SCAN+rVV10": 0.0, "optB88-vdW": 0.0, "RPBE": 0.0}, {"member": "CoAl(110)", "note": "The precursor's carbon has no sink in the model's main runs, so any that stays shuts the face, and limits the growth by assumption. A lack of deposition by the precursor alone, or a window's upper end, is therefore no sign that it's stable. In the other limit, if its carbon can also become graphite with no barrier, which may be too easy, the precursor alone first goes on depositing at 550 °C in rev-vdW-DF2. Only bare C atoms and chains become graphite, so any other fragments can jam the face, and delay that by over 100 K.", "rev-vdW-DF2": 0.0, "r²SCAN+rVV10": 0.0, "optB88-vdW": 0.0, "RPBE": 0.0}], "agreement": {"margin": 25.0, "all methods but RPBE": {"on_each_member's_sign": {"agree": 0, "disagree": 0, "too_close_to_tell": 2}, "on_each_pair's_order": {"agree": 0, "disagree": 0, "too_close_to_tell": 1}}, "all methods": {"on_each_member's_sign": {"agree": 0, "disagree": 0, "too_close_to_tell": 2}, "on_each_pair's_order": {"agree": 0, "disagree": 0, "too_close_to_tell": 1}}, "r²SCAN+rVV10 against rev-vdW-DF2": {"on_each_member's_sign": {"agree": 0, "disagree": 0, "too_close_to_tell": 2}, "on_each_pair's_order": {"agree": 0, "disagree": 0, "too_close_to_tell": 1}, "mean_difference": 0.0, "mean_absolute_difference_as_percent_of_the_mean_size": null, "mean_absolute_difference_in_changes_between_members_as_percent_of_their_mean_size": null}, "optB88-vdW against rev-vdW-DF2": {"on_each_member's_sign": {"agree": 0, "disagree": 0, "too_close_to_tell": 2}, "on_each_pair's_order": {"agree": 0, "disagree": 0, "too_close_to_tell": 1}, "mean_difference": 0.0, "mean_absolute_difference_as_percent_of_the_mean_size": null, "mean_absolute_difference_in_changes_between_members_as_percent_of_their_mean_size": null}, "RPBE against rev-vdW-DF2": {"on_each_member's_sign": {"agree": 0, "disagree": 0, "too_close_to_tell": 2}, "on_each_pair's_order": {"agree": 0, "disagree": 0, "too_close_to_tell": 1}, "mean_difference": 0.0, "mean_absolute_difference_as_percent_of_the_mean_size": null, "mean_absolute_difference_in_changes_between_members_as_percent_of_their_mean_size": null}}}]}